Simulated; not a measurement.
{"formula": "ZrTiN", "space_group": "Pmmn", "property": "electric field gradients and quadrupole couplings", "method": {"name": "r²SCAN", "program": "dft", "known_error": "In our tests on 74 crystals, 83 quadrupole couplings of various elements lay typically 10% from the measured ones, and within 25% four times in five, though small ones can be far off."}, "notes": ["The gradients are for atoms at rest. Vzz is the tensor's principal value of largest size. A coupling is the size of eQVzz/h, for the isotope's tabulated quadrupole moment Q (Stone, IAEA, INDC(NDS)-0833, 2021)."], "caution": "Some of these results are doubtful; see the notes after them.", "values": {"sites": {"Zr": {"Vzz_1e21_V_per_m2": 6.53, "asymmetry": 0.34, "isotope": "91Zr", "quadrupole_coupling_size_MHz": 27.8, "highest_NQR_line_MHz": 8.15}, "Ti": {"Vzz_1e21_V_per_m2": -4.73, "asymmetry": 0.19, "isotope": "49Ti", "quadrupole_coupling_size_MHz": 28.2, "highest_NQR_line_MHz": 6.03}, "N": {"Vzz_1e21_V_per_m2": -1.07, "asymmetry": 0.01, "Vzz_axis": "along b (towards a neighbouring Ti)", "isotope": "14N", "quadrupole_coupling_size_MHz": 0.527, "highest_NQR_line_MHz": 0.397}}}, "structure": {"origin_choice": 2, "cell": {"a": 3.187, "b": 4.108, "c": 6.624}, "sites": [["Zr", "2a", 0.25, 0.25, 0.1428], ["Ti", "2a", 0.25, 0.25, 0.5945], ["N", "2b", 0.25, 0.75, 0.6163]], "relaxed_in": "r²SCAN", "starting_structure": "a calculated one from the Alexandria database"}, "ground_state": {"method": "r²SCAN", "program": "dft", "energy_above_hull_meV_per_atom": 73, "magnetic_order": "none"}, "notes_on_the_results": {"notes": ["By Löwdin's projections, N's p orbital along the axis of Vzz holds 1.43 electrons, and the two across it 1.40 each on average. These counts move charge from anions to cations, so they compare only between sites with like neighbours, and to about 0.03 electron. In our tests an imbalance of under 0.2 electron followed the gradient poorly.", "At Zr and Ti, a coarser mesh of k-points may change the gradient by up to a quarter, or by 0.04 × 10²¹ V/m² where it is small."]}, "run_times": {"this_property": ["r²SCAN single point with electric field gradients (6 atoms, 4,446 k-points): 13 s on 16 vCPUs (AMD EPYC).", "r²SCAN single point with electric field gradients (6 atoms, 2,156 k-points): 22 s on 4 vCPUs (AMD EPYC).", "r²SCAN single point (6 atoms, 990 k-points): 13 s on 4 vCPUs (AMD EPYC).", "Together these used 5.8 vCPU-minutes."]}}